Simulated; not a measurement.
{"formula": "Ti9ZnBi2", "space_group": "P4/mmm", "property": "plasma frequency and Fermi velocity", "method": {"name": "r²SCAN", "program": "The DFT code and BoltzTraP2 26.3.1", "known_error": "In our tests on 28 metals, its plasma frequencies missed the measured ones by 13% in the median and were mostly too high, most of all in the magnets Fe and FeSn, at 1.7 and 2.6 times the measured."}, "notes": ["BoltzTraP2 interpolated the bands from 1504 irreducible k-points. The sums over the Fermi surface are at 300 K, without spin–orbit coupling. The plasma frequency is Drude's, unscreened. All electrons are taken to have one mean free path λ, which isn't calculated. Correlations that make electrons heavier are left out.", "These are the figures of the magnetic order that is given, and can change much with that order.", "The remaining notes are on the crystal's structure and ground state.", "r²SCAN can give a metal moments that are too large, or that the real one lacks, and can choose the wrong order."], "caution": "The crystal's structure or ground state is in some doubt; see the notes after the results.", "structure": {"cell": {"a": 4.096, "c": 12.886}, "sites": [["Ti", "1a", 0, 0, 0], ["Ti", "2e", 0, 0.5, 0.5], ["Ti", "2g", 0, 0, 0.326], ["Ti", "4i", 0, 0.5, 0.1522], ["Zn", "1c", 0.5, 0.5, 0], ["Bi", "2h", 0.5, 0.5, 0.3274]], "relaxed_in": "r²SCAN", "starting_structure": "a calculated one from the Alexandria database"}, "values": {"plasma_frequency_eV": 1.38, "rms_fermi_velocity_1e5_m_per_s": 1.28, "resistivity_times_mean_free_path_1e-16_ohm_m2": 35.8, "lowest_plasma_frequency_eV": 1.17, "highest_plasma_frequency_eV": 1.47, "resistivity_times_mean_free_path_along_best_axis_1e-16_ohm_m2": 32.1, "resistivity_times_mean_free_path_along_worst_axis_1e-16_ohm_m2": 46.2}, "ground_state": {"method": "r²SCAN", "program": "dft", "energy_above_hull_meV_per_atom": 57, "magnetic_order": "antiferromagnetic"}, "notes_on_the_results": {"notes": ["The plasma frequency is 1.47 eV in the ab plane and 1.17 along c, with a root mean square of 1.38. On their own k-mesh, these sums have 0.80 states per eV and atom at the Fermi level.", "The resistivity times λ is 32.1 × 10⁻¹⁶ Ω m² in the ab plane and 46.2 along c, with a harmonic mean of 35.8.", "The remaining notes are on the crystal's structure and ground state.", "In its magnetic order, a distortion strains the crystal by up to 1.0% and shifts atoms by up to 0.05 Å, which is averaged out in the structure that is given."]}, "run_times": {"this_property": ["r²SCAN single point with band energies, 13 runs (24 atoms, 216 k-points, spin-polarised): from 2.1 min (bands at 99 k-points) to 14 min (bands at 320 k-points) on 16 vCPUs, summing to 73 min.", "BoltzTraP2, band interpolation and Boltzmann transport, 5 runs (24 atoms, 36 bands): from 8 s (42 irreducible k-points) to 29 s (1,504 irreducible k-points) on 4 vCPUs (AMD EPYC), summing to 68 s.", "Together these used 19 vCPU-hours."]}}